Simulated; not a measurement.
{"film": "amorphous In–Zn oxide (In:Zn = 1:2)", "defect": "one added H", "method": "Plane-wave PAW DFT in VASP 6.6.1, with the potentials In_d, Ga_d_GW, Zn, O and H, at 450 eV, in a periodic amorphous cell of about 72 metal atoms, made self-consistent at the one k-point (¼, ¼, ¼). Each run begins with a rough one in PBEsol, which in a charged cell gives a BRMIX warning, as it starts from neutral atoms. Every run is a single point at a structure that r²SCAN relaxed in our DFT code, in a cell that a learned potential had quenched. A defect's structure is a minimum from a search about one site. It needn't be the lowest there, nor its charge the stable one. The cell has one defect for about 100 O, and a uniform background cancels any charge. Its O are matched to the perfect film's by the least movement, which also names any vacant site, and a distance from the defect is from the nearest of that site and its H. r²SCAN and LAK are meta-GGAs, and HSE06 is a screened hybrid. A shift is a core electron's binding energy, as XPS sees it, less its element's mean in the perfect cell. An initial-state shift has no hole, and is that of the depth of r²SCAN's 1s level, for the metals too. A shift with the hole comes from the cost in total energy of taking an electron from one atom's O 1s, In 3d, Ga 2p or Zn 2p shell and out of the cell, while the valence electrons relax, without spin, and the atoms and the other core electrons are held. That cost less the 1s level's depth is set against its mean over eight O, or two atoms of that metal, drawn at random from the perfect cell, and the difference is added to the initial-state shift. A defect's cell is aligned with the perfect one on the levels of the half of the atoms that lie furthest from the defect. The atoms described are any hydroxyl's O, the nearest metal to any H on metal and, where electrons are trapped, the nearby metal or pair of metals whose spheres gain most s electrons in r²SCAN. Beside an H, those must also match the metals that hold the electrons in our DFT code. If that leaves no O or no metal, the most changed one is added, which is that within 4 Å whose 1s level the defect moves most, up or down. In, Ga and Zn count as bonded to O within 2.65, 2.35 and 2.5 Å, and to H within 2.45, 2.2 and 2.25, and H to O within 1.3.", "film's_making": "The film is modelled by 7 cubic, periodic and stoichiometric cells of 156 atoms, with no surface and no hydrogen of their own. A learned potential cooled each from a melt, at 10 K/ps from 1,900 to 700 K, at no pressure. 1 more of this film's cells was dropped for beginning to crystallise. r²SCAN relaxed the cells to zero pressure, though a cube keeps a shear stress of about 1 GPa, and aged them: it put a vacancy (neutral, and +2) or a proton at each O, or a hydride beside each metal atom, relaxed, undid that and relaxed again, and kept any form that was over 0.04 eV lower with no O–O or metal–metal bond. A wider search can still find lower ones. A sputtered or ALD film isn't made so, and its structure may differ.", "known_errors": "An initial-state shift can have the wrong sign beside a defect: in our first 450 or so defects, r²SCAN's hole added 0.4 to 1.0 eV at a hydroxyl, and took 0.3 to 1.0 eV from a metal with trapped electrons, 0.2 ± 0.1 from a hydride's metal and 0.1 ± 0.2 from an O beside a vacancy. Beside a charged defect that was alone, with no free carriers, the shifts would be roughly 0.2 eV higher for each positive charge and lower for each negative one, which can be 100% of them, and that isn't added. The few drawn atoms leave the zero of the shifts with a hole unsure by about 0.04 eV, or 8% of a shift of 0.5 eV. In five defects' cells, a cutoff of 600 eV or four k-points moved r²SCAN's shifts by at most 0.01 eV, or 2% of their mean size. Between gases, such shifts were within about 5% of those of PySCF with all electrons, though each metal had only two or three gases. No larger cell was tried, and no second code has repeated a film.", "lab_check": "Against hydroxyls' measured O 1s shifts in eight crystalline hydroxides and oxyhydroxides, r²SCAN's were 14% (0.16 eV) off on average, mostly too small, which passes our bar of 25%. LAK's and HSE06's were 12% off. In amorphous InGaZnO₄, ZnGa₂O₄ and ZnAl₂O₄, seven separations of O 1s from a metal's line, less the same in that metal's own oxide, were 92% (0.23 eV) off in r²SCAN, which misses that bar, though the sources themselves scatter by 0.1 to 0.3 eV. The shifts of metal–metal bonds in GaSe and InSe had the right sign and were 33% too small, but are too few for a test. No shift at a vacancy or a hydride was checked.", "series": "XPS shifts: added H atoms in amorphous In–Zn oxide (In:Zn = 1:2)", "cell": {"name": "cell 6, site 135", "atoms_with_no_defect": "In24 Zn48 O84", "side_Å": 12.61, "film's_density_g/cm³": 6.17}, "charge": "+1", "hydrogen_is": "a hydroxyl", "atoms_within_4_Å_of_the_defect_or_described_below,_by_their_numbers_in_this_cell,_xyz_in_Å": "H 156: 0.00 0.00 0.00; O 78: -0.40 0.58 -0.79; O 135: 0.52 -0.83 1.02; Zn 28: 0.42 2.30 -0.41; Zn 42: -2.21 0.80 -0.33; Zn 34: 0.14 -0.60 -2.38; Zn 25: -0.96 -0.83 2.24; In 1: 0.97 -2.44 -0.27; O 107: 1.96 -0.98 -1.62; Zn 44: 2.08 -0.22 1.99; O 106: -2.56 -0.25 1.32; O 113: -0.70 -2.26 -1.72; O 83: 2.33 2.24 -0.53; Zn 39: 3.05 0.55 -1.16; O 142: -0.05 3.34 1.11; O 131: -0.94 1.12 3.36; O 141: 3.63 0.23 0.93; O 126: -2.79 2.39 0.78; O 137: 0.14 3.20 -2.15; O 81: 2.05 1.66 2.83; Zn 57: 0.34 2.61 2.92; O 102: -0.37 0.39 -3.92", "atoms": [{"line": "O 1s of atom 78", "is": "a hydroxyl's O", "neighbours_(and_how_many_O_each_metal_has)": "Zn at 1.89 Å (4 O), Zn at 1.94 Å (4 O), Zn at 2.05 Å (4 O); H at 1.060 Å", "from_the_defect_Å": 1.06, "in_the_perfect_film": "Zn at 1.83 Å (4 O), Zn at 1.89 Å (4 O), Zn at 1.95 Å (4 O), Zn at 2.13 Å (5 O)", "moved_from_there_Å": 0.78, "initial-state_shift_in_r²SCAN_eV": 1.13, "of_which_the_change_from_the_perfect_film_eV": 1.12, "shift_with_the_hole_eV": {"r²SCAN": 1.81, "LAK": 1.89, "HSE06": 1.83}}, {"line": "Zn 2p of atom 42", "is": "the most changed metal within 4 Å", "neighbours": "O at 1.89, 1.92, 1.99 and 2.03 Å; nearest metal Zn at 2.68 Å", "from_the_defect_Å": 2.38, "in_the_perfect_film": "O at 1.83, 1.96, 1.99 and 2.07 Å; nearest metal Zn at 2.71 Å", "moved_from_there_Å": 0.06, "initial-state_shift_in_r²SCAN_eV": 0.47, "of_which_the_change_from_the_perfect_film_eV": 0.41, "shift_with_the_hole_eV": {"r²SCAN": 0.45, "LAK": 0.43, "HSE06": 0.48}}], "other_atoms_within_4_Å": {"columns": "the atom (and its neighbours), its distance from the defect in Å, its initial-state shift in r²SCAN, and the change in that from the perfect film, in eV", "rows": ["O 135 (InZn2) 1.42 0.49 0.51", "Zn 28 (4 O) 2.37 0.08 0.13", "Zn 34 (4 O) 2.46 0.43 0.38", "Zn 25 (4 O) 2.57 0.31 0.14", "In 1 (5 O) 2.64 0.24 0.17", "O 107 (InZn3) 2.72 0.34 0.12", "Zn 44 (4 O) 2.88 0.11 0.17", "O 106 (In2Zn2) 2.90 0.14 -0.01", "O 113 (In2Zn2) 2.92 0.38 0.06", "O 83 (In2Zn2) 3.28 -0.19 0.03", "Zn 39 (5 O, was 4 O) 3.31 0.02 0.03", "O 142 (InZn3) 3.52 0.29 0.09", "O 131 (InZn3) 3.66 0.44 0.08", "O 141 (InZn3) 3.75 -0.10 0.06", "O 126 (In2Zn2) 3.76 0.32 0.12", "O 137 (In2Zn2) 3.86 0.31 0.53", "O 81 (InZn3) 3.86 0.09 0.07", "Zn 57 (4 O) 3.93 -0.09 0.04", "O 102 (InZn3) 3.96 0.67 0.50"]}, "initial-state_shifts_in_r²SCAN_of_the_cell's_83_O_other_than_a_hydroxyl's": {"mean_change_from_the_perfect_film_of_the_12_within_4_Å_eV": 0.18, "greatest_eV": {"here": 0.67, "at_the_same_sites_in_the_perfect_film": 0.61}, "number_over_+0.8_eV": {"here": 0, "at_the_same_sites_in_the_perfect_film": 0}}, "rough_addition_to_the_shifts_beside_the_defect_if_it_were_alone,_with_no_background_or_free_carriers,_as_a_point_charge_in_the_film's_calculated_static_permittivity_eV": 0.19, "mean_seconds_for_one_hole_on_16_vCPUs,_with_the_last_two_starting_from_r²SCAN's_orbitals": {"the start in PBEsol": 274, "r²SCAN": 592, "LAK": 842, "HSE06": 2512}, "run_times": ["r²SCAN ground state, with core levels and field gradients, in VASP, 2 runs (156 to 157 atoms): 397 to 524 s each on 16 vCPUs (AMD EPYC, Intel Xeon).", "single points with a core hole in r²SCAN, then LAK, then HSE06, in VASP, 2 runs (157 atoms): 3,865 to 4,581 s each on 16 vCPUs (AMD EPYC, Intel Xeon).", "LAK ground state, with core levels and field gradients, in VASP (157 atoms): 566 s on 16 vCPUs (Intel Xeon).", "HSE06 ground state, with core levels and field gradients, in VASP (157 atoms): 1,998 s on 16 vCPUs (Intel Xeon)."]}